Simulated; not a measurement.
{"formula": "Ce2UAs2N2", "space_group": "C2/m", "property": "band gap", "method": {"name": "HSE06, without phonons or spin–orbit coupling", "program": "dft", "known_error": "We have no test on such magnets, and in our tests on 44 magnetic insulators of 3d metals HSE06 missed the measured gap by 0.7 eV on average."}, "notes": ["Whether the gap is direct is judged in the zone of the magnetic cell, which is 4 times as large as the crystal's primitive cell and folds its bands.", "HSE06 with spin–orbit coupling isn't set up here for magnets.", "Spin–orbit coupling, which is left out, splits a partly filled f shell, and may change this gap markedly.", "The remaining notes are on the crystal's structure and ground state.", "r²SCAN leaves the 4f electron of trivalent Ce at the Fermi level, which can make an insulator a metal. A partly filled 4f shell has several states in r²SCAN, and a calculation can end in one that is up to 0.1 eV per atom above the lowest.", "In our tests against measurement, r²SCAN bound U₂N₃ too strongly, by 0.12 to 0.15 eV per atom, though it had UN's formation energy right.", "DFT can miss strong correlation in the 5f bands of uranium, so the real states at the Fermi level may be quite different.", "r²SCAN can give a metal moments that are too large, or that the real one lacks, and can choose the wrong order."], "caution": "The crystal's structure or ground state is in some doubt; see the notes after the results.", "values": {"band_gap_eV": 1.07, "gap_type": "indirect", "least_direct_gap_eV": 1.15, "band_gap_with_spin_orbit_eV": null}, "structure": {"cell": {"a": 11.833, "b": 4.043, "c": 7.117, "beta": 120.76}, "sites": [["Ce", "4i", 0.1876, 0, 0.7281], ["U", "2a", 0, 0, 0], ["As", "4i", 0.4391, 0, 0.6751], ["N", "4i", 0.1832, 0, 0.079]], "relaxed_in": "r²SCAN", "starting_structure": "a calculated one from the Alexandria database"}, "ground_state": {"method": "r²SCAN", "program": "dft", "energy_above_hull_meV_per_atom": 34, "band_gap_eV": 0.0, "band_gap_with_spin_orbit_eV": 0.0, "magnetic_order": "antiferromagnetic"}, "notes_on_the_results": {"notes": ["The structure was relaxed as a metal's, since r²SCAN leaves it no gap.", "The remaining notes are on the crystal's structure and ground state.", "Spin–orbit coupling takes the ground state's density of states at the Fermi level from 0.31 to 0.80 per eV per atom. So large a change may come from a sharp peak, and is then unreliable."]}, "run_times": {"this_property": ["HSE06 single point with band energies (28 atoms, 30 k-points, bands at 11 k-points, spin-polarised): 1.8 h on 32 vCPUs (Intel Xeon)."]}}